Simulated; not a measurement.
{"formula": "LiGaW2O8", "space_group": "P2/c", "property": "point defect", "of": {"defect": "interstitial H"}, "method": {"name": "HSE06 supercell at one k-point, with the atoms held where r²SCAN left them after a search in PBEsol, and corrected for its size", "program": "VASP 6.6.1, with our DFT code for the band gap and the permittivities, and pydefect 0.10.1 for the correction"}, "notes": ["Charges from +1 to −1 were calculated, in a supercell of 96 atoms whose images lie 10.9 Å apart. There, at one mean-value k-point, away from Γ, VASP relaxed eleven defect structures with PBEsol, and then, with r²SCAN, the best at each charge that the defect held. A relaxation stops, often at its first step in the second functional, once it is predicted to gain under 4 meV more in the first or 8 meV in the second, and that gain is counted. One that runs out of steps may have up to 50 meV left. The size correction (after Kumagai and Oba) uses a static permittivity of 13 to 21 by axis.", "Only its likeliest places were calculated, so a lower one may have been missed. Only the nearest neighbours are listed, so longer bonds may be left out.", "In such a compound of W, HSE06's gap may be too wide as well as too narrow, and the levels' depths err with it.", "The remaining notes are on the crystal's structure and ground state.", "A real form can lie above another if it is made at high pressure or temperature. DFT can also misrank two forms, as r²SCAN puts rutile above anatase, and hcp Co above bcc.", "In a wide-gap oxide of Ti, V, Nb, Ta, Mo or W, the gap in r²SCAN is typically 0 to 15% below the measured edge of absorption, by our tests."], "caution": "The crystal's structure or ground state is in some doubt; see the notes after the results.", "structure": {"cell": {"a": 9.3, "b": 5.665, "c": 4.884, "beta": 90.41}, "sites": [["Li", "2e", 0, 0.16, 0.25], ["Ga", "2f", 0.5, 0.1681, 0.25], ["W", "4g", 0.2498, 0.316, 0.7429], ["O", "4g", 0.1278, 0.1203, 0.6007], ["O", "4g", 0.1524, 0.4005, 0.0589], ["O", "4g", 0.3698, 0.3799, 0.426], ["O", "4g", 0.3861, 0.1186, 0.9105]], "relaxed_in": "r²SCAN", "starting_structure": "a calculated one from the Materials Project"}, "values": {"host_band_gap_eV": 4.68, "stable_charges": [1, 0], "further_charges_may_be_stable": true, "transition_levels": [{"charges": "+1/0", "above_valence_band_eV": 3.95, "below_conduction_band_eV": 0.73}]}, "ground_state": {"method": "r²SCAN", "program": "our DFT code", "energy_above_hull_meV_per_atom": 7, "magnetic_order": "none"}, "notes_on_the_results": {"notes": ["VASP then ran HSE06 on two of the defect's structures and on the perfect cell, with the atoms held. Those are the states that were stable in r²SCAN or might become so, and the hybrid hasn't tested any other charge. The valence-band top is the perfect cell's highest level, moved by r²SCAN's step from its k-point to the true top, and the gap of 4.7 eV is HSE06's by our DFT code. These values leave out spin–orbit coupling, which narrows the ground state's gap by 0.02 eV.", "As the Fermi level rises through the gap, the defect's charge goes from +1 to 0. (+1/0) lies 3.95 eV above the valence-band top and 0.73 eV below the conduction-band bottom. No negative state was found to be stable in the gap (but no starting structure put a second electron into the first one's distortion).", "Counting from the valence-band top, the study from r²SCAN's energies, in the same gap, has (+1/0) at 3.76 eV. That study's energy at a charge of 0 isn't plain r²SCAN's, whose self-interaction tends to spread a carrier. The trapped electron's energy is taken from its orbital, as calculated in the same structure without that carrier.", "At a charge of +1, it has 1 O at 1.08 Å. At a charge of 0, with one unpaired electron and 79% of the atoms' spin on one W, it has 1 O at 1.04 Å.", "With self-interaction taken out, the study in r²SCAN traps an electron 0.92 eV from the conduction-band bottom, at a charge of 0. Methods can differ by half an eV or more on such a carrier, even on one structure.", "The remaining notes are on the crystal's structure and ground state.", "The crystal lies 7 meV per atom above another structure of this formula, one built by analogy with a form of LiInW₂O₈, in space group C2/c."], "on_the_method": {"known_error": "This sort of defect wasn't checked systematically, but donors' levels deeper than 0.1 eV were 0.3 eV from measured ones on average, and anion vacancies' 0.5 eV."}}, "run_times": {"this_property": ["Our DFT code, r²SCAN single point (24 atoms, 36 k-points): 10 s on 4 vCPUs (AMD EPYC).", "Our DFT code, HSE06 single point with band energies (24 atoms, 24 k-points, bands at 5 k-points): 92 s on 16 vCPUs (AMD EPYC).", "Our DFT code, r²SCAN single point with band energies (24 atoms, 72 k-points, bands at 4 k-points): 18 s on 4 vCPUs (AMD EPYC).", "Our DFT code, r²SCAN DFPT Γ-point phonons, permittivity and Born charges with their ground state (24 atoms, 36 k-points, further k-points of its own for the field's response): 53 s on 16 vCPUs (AMD EPYC).", "pydefect, finite-size charge corrections, 20 runs: 2 to 3 s each on 4 vCPUs, summing to 45 s.", "Its runs, timed or not, include those on the perfect crystal, and the semilocal search for the defect's structures."]}}